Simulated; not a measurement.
{"material": "amorphous Ta₂O₅ on GaSb", "family": "amorphous insulators on silicon, germanium and other cubic channels", "design": {"channel": "GaSb", "host": "Ta", "guest": null, "share": 0.4, "nitrogen": 0}, "what": "one periodic stack of amorphous Ta₂O₅ and GaSb(001), with two interfaces", "formula": "Ga48Ta42O117Sb40", "method": "A stack is periodic, with two abrupt interfaces on GaSb(001), and has no native oxide, interlayer, hydrogen or fixed charge. Both of the channel's faces end in Ga. The insulator has just enough extra anions to take the electrons of the faces' cut bonds. The insulator was melted and quenched between the faces by the learned potential PET-MAD, with every mass set to 25 u, under restraints that keep the channel whole, its back bonds free of anions, the anions apart and the film unpolarised. Then r²SCAN relaxed it for up to about eight steps at one k-point, with the channel's inner planes held, and lined up the two sides by the potentials at their atoms. The insulator's edges are medians over 6 cells of the glass alone, which PET-MAD quenched and r²SCAN relaxed. They are from PBE0 with 1/ε∞ of exact exchange, in one snapshot of PET-MAD's zero-point and 300 K vibrations. The channel's edges are HSE06's at r²SCAN's lattice, with the valence edge raised as spin–orbit coupling raises r²SCAN's. The code is our DFT code, but for the channel's lattice and spin–orbit shift and the glass's ε∞, which are VASP's.", "check_against_measurements": {"summary": "This method failed its check, against internal photoemission from one group on 12 channels and photoemission from seven groups on silicon. Between channels, a change in the insulator's conduction edge over the channel's valence edge was 0.68 eV off (root mean square), where 0.5 was allowed and predicting no change gives 0.70. A change of insulator was 0.69 eV off for electrons, against 0.64, and 0.87 for holes, against 0.92. Without silica, both were about twice as far off as predicting no change. Against internal photoemission, the conduction edges of insulators other than silica lay 0.5 eV too low on silicon, on average, and 0.5 eV too high on germanium. Barriers for holes were 0.7 eV too high on average, and Al₂O₃'s and HfO₂'s on silicon 0.9 to 2.3 eV too high. Nine of the alloy channels weren't compared, SiGe among them. The channel's gap, which the barrier for electrons subtracts, is unchecked, as are the density, the permittivity and the bonds.", "properties": {}}, "caveats": ["The potential feels no long-range field, and it sets where the ions near the interface end up, and so the interface's dipole. Melting eight pairs again in r²SCAN moved their mean barriers by up to 0.7 eV, and the standard errors leave that out.", "A stack has a gap if r²SCAN gives it over 0.3 eV at its one k-point. The others are averaged in, and the mean is unsound if they are the majority.", "By our own rule, a cell is partly crystallised if its cations' strongest Bragg peak is over half a perfect crystal's. Glassy ones have 0.15 to 0.4 of it, and some lie between.", "The hybrid's gaps of these glasses can miss those of real films by about 2 eV either way. Silica's is 9.9 eV against a measured 8.9 (Afanas'ev and Stesmans, 2000)."], "this_stack": {"electron_barrier_ev": 1.512, "hole_barrier_ev": 3.651, "r2scan_gap_at_one_k_point_ev": 0.98}, "mean_of_all_stacks": {"electron_barrier_ev": 1.364, "hole_barrier_ev": 3.799, "percent_with_a_gap": 100.0}, "partly_crystallised": false, "strongest_bragg_peak_of_the_cations": 0.199, "mean_atom_of_the_channel_faces": {"bonds_to_insulator_anions": 1.938, "bonds_to_insulator_cations": 0.062, "bonds_along_the_face": 0.0, "share_with_under_four_bonds": 0.062}, "largest_force_left_ev_angstrom": 0.06, "quench_ps": 13.8, "structure_from_learned_potential": {"lattice_angstrom": [[12.272, 0.0, 0.0], [0.0, 12.272, 0.0], [0.0, 0.0, 34.816]], "sites_fractional": [["Ga", 0.0085, 0.9917, 0.442], ["Ga", 0.2515, 0.303, 0.4418], ["Ga", 0.9713, 0.4599, 0.4341], ["Ga", 0.3083, 0.7665, 0.4478], ["Ga", 0.4699, 0.9808, 0.4452], ["Ga", 0.7719, 0.2591, 0.4402], ["Ga", 0.5242, 0.5455, 0.4488], ["Ga", 0.737, 0.7169, 0.4463], ["Sb", 0.1137, 0.3657, 0.3882], ["Sb", 0.371, 0.1394, 0.4029], ["Sb", 0.145, 0.8701, 0.4015], ["Sb", 0.3851, 0.6243, 0.3969], ["Sb", 0.6245, 0.3818, 0.403], ["Sb", 0.8664, 0.1057, 0.3965], ["Sb", 0.6247, 0.8727, 0.4027], ["Sb", 0.8721, 0.6212, 0.3975], ["Ga", 0.9871, 0.2337, 0.3509], ["Ga", 0.2515, 0.0066, 0.3557], ["Ga", 0.0075, 0.7523, 0.3562], ["Ga", 0.2491, 0.5005, 0.3528], ["Ga", 0.5029, 0.2535, 0.3563], ["Ga", 0.7396, 0.9903, 0.3527], ["Ga", 0.5049, 0.7533, 0.3538], ["Ga", 0.7456, 0.4979, 0.3539], ["Sb", 0.125, 0.125, 0.3084], ["Sb", 0.375, 0.375, 0.3084], ["Sb", 0.125, 0.625, 0.3084], ["Sb", 0.375, 0.875, 0.3084], ["Sb", 0.625, 0.125, 0.3084], ["Sb", 0.875, 0.375, 0.3084], ["Sb", 0.625, 0.625, 0.3084], ["Sb", 0.875, 0.875, 0.3084], ["Ga", 0.0, 0.0, 0.2644], ["Ga", 0.25, 0.25, 0.2644], ["Ga", 0.0, 0.5, 0.2644], ["Ga", 0.25, 0.75, 0.2644], ["Ga", 0.5, 0.0, 0.2644], ["Ga", 0.75, 0.25, 0.2644], ["Ga", 0.5, 0.5, 0.2644], ["Ga", 0.75, 0.75, 0.2644], ["Sb", 0.125, 0.375, 0.2203], ["Sb", 0.375, 0.125, 0.2203], ["Sb", 0.125, 0.875, 0.2203], ["Sb", 0.375, 0.625, 0.2203], ["Sb", 0.625, 0.375, 0.2203], ["Sb", 0.875, 0.125, 0.2203], ["Sb", 0.625, 0.875, 0.2203], ["Sb", 0.875, 0.625, 0.2203], ["Ga", 0.0, 0.25, 0.1762], ["Ga", 0.25, 0.0, 0.1762], ["Ga", 0.0, 0.75, 0.1762], ["Ga", 0.25, 0.5, 0.1762], ["Ga", 0.5, 0.25, 0.1762], ["Ga", 0.75, 0.0, 0.1762], ["Ga", 0.5, 0.75, 0.1762], ["Ga", 0.75, 0.5, 0.1762], ["Sb", 0.125, 0.125, 0.1322], ["Sb", 0.375, 0.375, 0.1322], ["Sb", 0.125, 0.625, 0.1322], ["Sb", 0.375, 0.875, 0.1322], ["Sb", 0.625, 0.125, 0.1322], ["Sb", 0.875, 0.375, 0.1322], ["Sb", 0.625, 0.625, 0.1322], ["Sb", 0.875, 0.875, 0.1322], ["Ga", 0.987, 0.014, 0.0911], ["Ga", 0.2502, 0.2489, 0.0889], ["Ga", 0.9932, 0.5055, 0.0885], ["Ga", 0.2524, 0.7465, 0.0876], ["Ga", 0.5064, 0.9949, 0.088], ["Ga", 0.7602, 0.2436, 0.0855], ["Ga", 0.4956, 0.5071, 0.0876], ["Ga", 0.7411, 0.756, 0.0869], ["Sb", 0.1224, 0.3797, 0.0479], ["Sb", 0.3773, 0.1185, 0.048], ["Sb", 0.1099, 0.8791, 0.0544], ["Sb", 0.3759, 0.6293, 0.0396], ["Sb", 0.6243, 0.3785, 0.0452], ["Sb", 0.881, 0.121, 0.0382], ["Sb", 0.6258, 0.8816, 0.0383], ["Sb", 0.8709, 0.6362, 0.0437], ["Ga", 0.0452, 0.2295, 0.0015], ["Ga", 0.2121, 0.017, 0.0114], ["Ga", 0.9687, 0.8024, 0.0045], ["Ga", 0.2653, 0.4709, 0.0031], ["Ga", 0.4749, 0.2762, 0.007], ["Ga", 0.7641, 0.9823, 0.9869], ["Ga", 0.4877, 0.7705, 0.9933], ["Ga", 0.7349, 0.5168, 0.0038], ["O", 0.8097, 0.2961, 0.6005], ["O", 0.614, 0.9476, 0.7749], ["O", 0.1867, 0.9406, 0.8857], ["Ta", 0.2978, 0.6669, 0.7007], ["O", 0.0569, 0.6571, 0.5079], ["Ta", 0.4726, 0.3065, 0.5749], ["O", 0.1843, 0.0585, 0.6151], ["O", 0.934, 0.6707, 0.6463], ["O", 0.3741, 0.8686, 0.8719], ["Ta", 0.2208, 0.8863, 0.8374], ["Ta", 0.6885, 0.8008, 0.6655], ["O", 0.9985, 0.5038, 0.6909], ["O", 0.0813, 0.9165, 0.8197], ["Ta", 0.8588, 0.5724, 0.6802], ["O", 0.5769, 0.176, 0.5647], ["Ta", 0.7886, 0.0654, 0.6916], ["O", 0.4117, 0.8432, 0.9555], ["O", 0.2014, 0.9193, 0.9711], ["O", 0.99, 0.8867, 0.4809], ["O", 0.639, 0.6232, 0.4638], ["O", 0.9571, 0.6667, 0.5697], ["O", 0.466, 0.2108, 0.9591], ["O", 0.1885, 0.7071, 0.7367], ["O", 0.0343, 0.1581, 0.8784], ["O", 0.6224, 0.346, 0.6881], ["O", 0.3003, 0.1624, 0.7525], ["O", 0.7365, 0.9226, 0.8455], ["O", 0.1161, 0.5416, 0.6036], ["O", 0.3932, 0.6736, 0.5743], ["Ta", 0.3614, 0.5672, 0.5354], ["Ta", 0.7183, 0.4194, 0.9009], ["O", 0.7144, 0.71, 0.781], ["O", 0.5253, 0.06, 0.4874], ["O", 0.0468, 0.7138, 0.9712], ["O", 0.0257, 0.8885, 0.6292], ["Ta", 0.7439, 0.0078, 0.7945], ["Ta", 0.8151, 0.886, 0.8881], ["O", 0.5943, 0.5536, 0.8269], ["O", 0.4114, 0.6444, 0.8663], ["O", 0.607, 0.7973, 0.7141], ["O", 0.8908, 0.0795, 0.8127], ["O", 0.3432, 0.1527, 0.6695], ["Ta", 0.1084, 0.4697, 0.6534], ["O", 0.1075, 0.1598, 0.6691], ["O", 0.9438, 0.9577, 0.8797], ["Ta", 0.9498, 0.7767, 0.5134], ["O", 0.8873, 0.902, 0.9806], ["O", 0.3133, 0.468, 0.8741], ["O", 0.8416, 0.1898, 0.9068], ["O", 0.0906, 0.3626, 0.8751], ["O", 0.7235, 0.6541, 0.665], ["O", 0.1278, 0.2626, 0.5941], ["O", 0.7718, 0.0812, 0.7442], ["O", 0.691, 0.966, 0.6728], ["O", 0.2026, 0.5328, 0.9597], ["Ta", 0.9118, 0.6011, 0.8603], ["O", 0.2235, 0.7484, 0.9182], ["Ta", 0.2221, 0.2075, 0.632], ["Ta", 0.1206, 0.6612, 0.7842], ["O", 0.5729, 0.5105, 0.901], ["O", 0.1797, 0.2656, 0.4869], ["O", 0.7644, 0.5764, 0.8856], ["O", 0.4043, 0.5109, 0.8051], ["Ta", 0.4236, 0.7179, 0.6274], ["O", 0.8203, 0.7381, 0.4919], ["O", 0.5361, 0.1809, 0.7238], ["O", 0.9926, 0.3785, 0.6315], ["O", 0.3222, 0.059, 0.9331], ["Ta", 0.7006, 0.1531, 0.9252], ["O", 0.4066, 0.447, 0.5666], ["Ta", 0.2819, 0.147, 0.8083], ["Ta", 0.3142, 0.4479, 0.7716], ["O", 0.5804, 0.6829, 0.9652], ["O", 0.7329, 0.5297, 0.9526], ["O", 0.9303, 0.0278, 0.6802], ["O", 0.9692, 0.4309, 0.5581], ["O", 0.7754, 0.7686, 0.9278], ["O", 0.9895, 0.723, 0.7635], ["Ta", 0.314, 0.1985, 0.9551], ["O", 0.8271, 0.599, 0.7323], ["O", 0.6817, 0.1235, 0.8221], ["O", 0.8771, 0.4047, 0.8924], ["O", 0.8286, 0.5293, 0.8164], ["O", 0.4277, 0.6065, 0.6603], ["O", 0.0109, 0.2858, 0.9533], ["Ta", 0.4771, 0.7702, 0.8537], ["O", 0.7062, 0.2248, 0.4876], ["O", 0.275, 0.1865, 0.8611], ["Ta", 0.4688, 0.492, 0.8588], ["O", 0.7904, 0.8295, 0.6224], ["O", 0.9564, 0.1315, 0.607], ["O", 0.691, 0.3109, 0.9381], ["Ta", 0.9286, 0.7877, 0.6086], ["Ta", 0.2901, 0.9008, 0.9294], ["O", 0.2752, 0.4491, 0.4569], ["Ta", 0.127, 0.6437, 0.9354], ["Ta", 0.8444, 0.7602, 0.752], ["Ta", 0.0431, 0.0487, 0.6385], ["O", 0.3599, 0.2403, 0.5992], ["O", 0.7485, 0.99, 0.9237], ["O", 0.4453, 0.1532, 0.8158], ["O", 0.4142, 0.3538, 0.743], ["Ta", 0.055, 0.5503, 0.555], ["O", 0.2633, 0.3253, 0.8079], ["O", 0.4868, 0.7899, 0.8009], ["O", 0.2978, 0.9877, 0.8085], ["O", 0.5879, 0.1529, 0.889], ["O", 0.0506, 0.4497, 0.4823], ["O", 0.0298, 0.6071, 0.8255], ["O", 0.1245, 0.6158, 0.4296], ["Ta", 0.1732, 0.555, 0.4727], ["O", 0.2058, 0.3538, 0.6591], ["O", 0.0179, 0.5901, 0.9022], ["O", 0.3989, 0.7556, 0.7309], ["O", 0.3842, 0.8784, 0.4667], ["O", 0.6018, 0.7548, 0.8838], ["O", 0.4763, 0.294, 0.5168], ["O", 0.8426, 0.8891, 0.7794], ["Ta", 0.6717, 0.6616, 0.9231], ["O", 0.2075, 0.5205, 0.5348], ["Ta", 0.9651, 0.2871, 0.5894], ["Ta", 0.7099, 0.3286, 0.6418], ["O", 0.3335, 0.5397, 0.7285], ["Ta", 0.2374, 0.3375, 0.8664], ["O", 0.0195, 0.1233, 0.4677], ["O", 0.6059, 0.294, 0.7878], ["O", 0.2168, 0.7395, 0.8179], ["Ta", 0.5782, 0.1817, 0.5113], ["O", 0.6777, 0.3396, 0.8597], ["O", 0.6857, 0.1131, 0.9771], ["O", 0.9234, 0.8607, 0.5578], ["O", 0.4691, 0.3408, 0.8558], ["O", 0.1778, 0.1537, 0.9868], ["O", 0.1275, 0.1247, 0.8093], ["O", 0.2617, 0.2969, 0.9206], ["O", 0.9037, 0.3282, 0.4558], ["O", 0.9757, 0.2364, 0.5351], ["O", 0.8806, 0.7454, 0.8623], ["Ta", 0.7008, 0.561, 0.7897], ["Ta", 0.9709, 0.2801, 0.9028], ["O", 0.5826, 0.3505, 0.6103], ["O", 0.823, 0.8117, 0.7032], ["O", 0.3149, 0.7823, 0.6551], ["Ta", 0.4014, 0.1186, 0.7163], ["Ta", 0.0281, 0.2624, 0.487], ["O", 0.7919, 0.4496, 0.6576], ["Ta", 0.5073, 0.8514, 0.7486], ["O", 0.6345, 0.4774, 0.7505], ["Ta", 0.5691, 0.2206, 0.8365], ["O", 0.3383, 0.3408, 0.9932], ["O", 0.1736, 0.5177, 0.7781], ["O", 0.2828, 0.6656, 0.4907], ["O", 0.5553, 0.7944, 0.6344], ["Ta", 0.5646, 0.3378, 0.7387], ["O", 0.4303, 0.9707, 0.7252], ["O", 0.1957, 0.5894, 0.6699], ["Ta", 0.0133, 0.0517, 0.839], ["O", 0.7565, 0.1946, 0.6659], ["O", 0.4624, 0.5392, 0.4987]]}, "structure_after_r2scan": {"lattice_angstrom": [[12.272, 0.0, 0.0], [0.0, 12.272, 0.0], [0.0, 0.0, 34.816]], "sites_fractional": [["Ga", 0.0139, 0.991, 0.4406], ["Ga", 0.2591, 0.3005, 0.4396], ["Ga", 0.9727, 0.4536, 0.4279], ["Ga", 0.3088, 0.7662, 0.4432], ["Ga", 0.4716, 0.9795, 0.4436], ["Ga", 0.7741, 0.2539, 0.4375], ["Ga", 0.5324, 0.5427, 0.4445], ["Ga", 0.7406, 0.7174, 0.4403], ["Sb", 0.1191, 0.3584, 0.385], ["Sb", 0.3753, 0.1392, 0.4022], ["Sb", 0.1477, 0.8703, 0.4002], ["Sb", 0.3901, 0.6231, 0.3946], ["Sb", 0.628, 0.3785, 0.4016], ["Sb", 0.8664, 0.0985, 0.3959], ["Sb", 0.6251, 0.8728, 0.4015], ["Sb", 0.878, 0.6202, 0.3944], ["Ga", 0.984, 0.2291, 0.3501], ["Ga", 0.2537, 0.008, 0.3548], ["Ga", 0.0104, 0.7539, 0.355], ["Ga", 0.2509, 0.5024, 0.3522], ["Ga", 0.5044, 0.2531, 0.3549], ["Ga", 0.7384, 0.9891, 0.3513], ["Ga", 0.5064, 0.7543, 0.3524], ["Ga", 0.7468, 0.498, 0.3527], ["Sb", 0.125, 0.125, 0.3084], ["Sb", 0.375, 0.375, 0.3084], ["Sb", 0.125, 0.625, 0.3084], ["Sb", 0.375, 0.875, 0.3084], ["Sb", 0.625, 0.125, 0.3084], ["Sb", 0.875, 0.375, 0.3084], ["Sb", 0.625, 0.625, 0.3084], ["Sb", 0.875, 0.875, 0.3084], ["Ga", 0.0, 0.0, 0.2644], ["Ga", 0.25, 0.25, 0.2644], ["Ga", 0.0, 0.5, 0.2644], ["Ga", 0.25, 0.75, 0.2644], ["Ga", 0.5, 0.0, 0.2644], ["Ga", 0.75, 0.25, 0.2644], ["Ga", 0.5, 0.5, 0.2644], ["Ga", 0.75, 0.75, 0.2644], ["Sb", 0.125, 0.375, 0.2203], ["Sb", 0.375, 0.125, 0.2203], ["Sb", 0.125, 0.875, 0.2203], ["Sb", 0.375, 0.625, 0.2203], ["Sb", 0.625, 0.375, 0.2203], ["Sb", 0.875, 0.125, 0.2203], ["Sb", 0.625, 0.875, 0.2203], ["Sb", 0.875, 0.625, 0.2203], ["Ga", 0.0, 0.25, 0.1762], ["Ga", 0.25, 0.0, 0.1762], ["Ga", 0.0, 0.75, 0.1762], ["Ga", 0.25, 0.5, 0.1762], ["Ga", 0.5, 0.25, 0.1762], ["Ga", 0.75, 0.0, 0.1762], ["Ga", 0.5, 0.75, 0.1762], ["Ga", 0.75, 0.5, 0.1762], ["Sb", 0.125, 0.125, 0.1322], ["Sb", 0.375, 0.375, 0.1322], ["Sb", 0.125, 0.625, 0.1322], ["Sb", 0.375, 0.875, 0.1322], ["Sb", 0.625, 0.125, 0.1322], ["Sb", 0.875, 0.375, 0.1322], ["Sb", 0.625, 0.625, 0.1322], ["Sb", 0.875, 0.875, 0.1322], ["Ga", 0.9915, 0.0099, 0.0911], ["Ga", 0.2482, 0.2503, 0.0892], ["Ga", 0.993, 0.5051, 0.0878], ["Ga", 0.2528, 0.7461, 0.0867], ["Ga", 0.5052, 0.995, 0.0888], ["Ga", 0.7561, 0.2491, 0.0862], ["Ga", 0.4961, 0.5086, 0.0867], ["Ga", 0.7415, 0.754, 0.0871], ["Sb", 0.1246, 0.3807, 0.0461], ["Sb", 0.3764, 0.1199, 0.0483], ["Sb", 0.1098, 0.877, 0.0513], ["Sb", 0.3792, 0.6312, 0.0366], ["Sb", 0.6237, 0.3799, 0.0423], ["Sb", 0.8906, 0.1339, 0.0402], ["Sb", 0.624, 0.8812, 0.0398], ["Sb", 0.8713, 0.6362, 0.0419], ["Ga", 0.0542, 0.2331, 0.9975], ["Ga", 0.2176, 0.0158, 0.01], ["Ga", 0.965, 0.8004, 0.0023], ["Ga", 0.2679, 0.472, 0.001], ["Ga", 0.4715, 0.2754, 0.0062], ["Ga", 0.7758, 0.9916, 0.0007], ["Ga", 0.4983, 0.7689, 0.9897], ["Ga", 0.7364, 0.518, 0.0005], ["O", 0.812, 0.3078, 0.5939], ["O", 0.6195, 0.9582, 0.7668], ["O", 0.1972, 0.9382, 0.8813], ["Ta", 0.3039, 0.6658, 0.6978], ["O", 0.0548, 0.6464, 0.5002], ["Ta", 0.4742, 0.3117, 0.5708], ["O", 0.1799, 0.0695, 0.6093], ["O", 0.9197, 0.6617, 0.6312], ["O", 0.3866, 0.8625, 0.8681], ["Ta", 0.2351, 0.8786, 0.8344], ["Ta", 0.6867, 0.7957, 0.6602], ["O", 0.9923, 0.5224, 0.6852], ["O", 0.0977, 0.91, 0.8144], ["Ta", 0.8518, 0.5874, 0.6746], ["O", 0.5767, 0.1804, 0.5623], ["Ta", 0.7895, 0.0742, 0.6875], ["O", 0.4202, 0.8425, 0.9521], ["O", 0.2095, 0.9194, 0.9687], ["O", 0.0069, 0.8896, 0.4815], ["O", 0.6503, 0.6172, 0.4579], ["O", 0.9996, 0.6962, 0.5637], ["O", 0.4681, 0.2059, 0.9588], ["O", 0.2, 0.7087, 0.735], ["O", 0.0412, 0.153, 0.8714], ["O", 0.6302, 0.3463, 0.6835], ["O", 0.3123, 0.1543, 0.7479], ["O", 0.7609, 0.9001, 0.8274], ["O", 0.127, 0.5455, 0.6006], ["O", 0.3943, 0.6781, 0.5691], ["Ta", 0.3658, 0.5731, 0.5298], ["Ta", 0.7258, 0.4115, 0.8965], ["O", 0.735, 0.7085, 0.7811], ["O", 0.5251, 0.057, 0.486], ["O", 0.0446, 0.7194, 0.9671], ["O", 0.0193, 0.8983, 0.6228], ["Ta", 0.7542, 0.0102, 0.7854], ["Ta", 0.8224, 0.8738, 0.8752], ["O", 0.606, 0.5512, 0.8199], ["O", 0.4278, 0.6435, 0.86], ["O", 0.6303, 0.7893, 0.714], ["O", 0.9086, 0.0663, 0.803], ["O", 0.34, 0.1497, 0.6642], ["Ta", 0.1065, 0.4778, 0.65], ["O", 0.1065, 0.168, 0.6646], ["O", 0.9527, 0.9443, 0.871], ["Ta", 0.9541, 0.7751, 0.5094], ["O", 0.8771, 0.8998, 0.9811], ["O", 0.3293, 0.4615, 0.8686], ["O", 0.8537, 0.1851, 0.9021], ["O", 0.1006, 0.3585, 0.8692], ["O", 0.7057, 0.6467, 0.6563], ["O", 0.1297, 0.2726, 0.5895], ["O", 0.7746, 0.1061, 0.7393], ["O", 0.7042, 0.9572, 0.6749], ["O", 0.2009, 0.5356, 0.9586], ["Ta", 0.9213, 0.5841, 0.8559], ["O", 0.2288, 0.7496, 0.9161], ["Ta", 0.2217, 0.2158, 0.6277], ["Ta", 0.128, 0.6551, 0.7815], ["O", 0.5821, 0.501, 0.8953], ["O", 0.1857, 0.262, 0.4838], ["O", 0.7726, 0.5709, 0.8812], ["O", 0.4089, 0.5131, 0.799], ["Ta", 0.4221, 0.7198, 0.6228], ["O", 0.8314, 0.7397, 0.4837], ["O", 0.5397, 0.1773, 0.7146], ["O", 0.9932, 0.387, 0.6271], ["O", 0.3275, 0.0577, 0.9292], ["Ta", 0.7126, 0.1368, 0.9172], ["O", 0.4094, 0.451, 0.5606], ["Ta", 0.2971, 0.14, 0.8037], ["Ta", 0.322, 0.4429, 0.7665], ["O", 0.597, 0.6897, 0.9605], ["O", 0.7418, 0.5277, 0.9488], ["O", 0.9313, 0.0367, 0.6766], ["O", 0.974, 0.4461, 0.5546], ["O", 0.794, 0.7681, 0.9202], ["O", 0.9933, 0.7183, 0.7615], ["Ta", 0.3176, 0.1966, 0.9519], ["O", 0.8161, 0.5871, 0.7301], ["O", 0.6985, 0.1143, 0.8194], ["O", 0.8879, 0.402, 0.8867], ["O", 0.8369, 0.5128, 0.8115], ["O", 0.429, 0.6056, 0.654], ["O", 0.0215, 0.2799, 0.9479], ["Ta", 0.4936, 0.7702, 0.8489], ["O", 0.7073, 0.2211, 0.4845], ["O", 0.2893, 0.184, 0.8558], ["Ta", 0.4846, 0.4911, 0.8515], ["O", 0.7832, 0.832, 0.6185], ["O", 0.957, 0.1426, 0.6024], ["O", 0.7009, 0.3018, 0.932], ["Ta", 0.9245, 0.7962, 0.6022], ["Ta", 0.297, 0.8992, 0.9271], ["O", 0.2819, 0.4475, 0.4535], ["Ta", 0.1289, 0.6464, 0.9332], ["Ta", 0.8515, 0.7518, 0.7459], ["Ta", 0.0408, 0.0584, 0.6341], ["O", 0.3603, 0.2486, 0.596], ["O", 0.7452, 0.9896, 0.899], ["O", 0.4593, 0.1442, 0.8109], ["O", 0.4228, 0.3482, 0.7391], ["Ta", 0.0693, 0.5578, 0.5513], ["O", 0.2729, 0.321, 0.8028], ["O", 0.4996, 0.7935, 0.7959], ["O", 0.3104, 0.9808, 0.8048], ["O", 0.5909, 0.1556, 0.8838], ["O", 0.0581, 0.441, 0.4749], ["O", 0.0387, 0.5896, 0.8206], ["O", 0.1334, 0.61, 0.4227], ["Ta", 0.1753, 0.5524, 0.4669], ["O", 0.2029, 0.36, 0.6559], ["O", 0.0263, 0.5901, 0.8979], ["O", 0.4162, 0.7512, 0.7239], ["O", 0.387, 0.8745, 0.4634], ["O", 0.6202, 0.7541, 0.8784], ["O", 0.4785, 0.2935, 0.5131], ["O", 0.8396, 0.8988, 0.7546], ["Ta", 0.6895, 0.6618, 0.919], ["O", 0.2122, 0.5194, 0.5302], ["Ta", 0.9661, 0.2981, 0.5842], ["Ta", 0.7126, 0.3356, 0.6364], ["O", 0.3411, 0.5357, 0.7229], ["Ta", 0.2486, 0.3342, 0.8617], ["O", 0.0229, 0.1249, 0.4641], ["O", 0.6224, 0.2765, 0.7805], ["O", 0.2238, 0.7302, 0.8158], ["Ta", 0.5799, 0.1794, 0.5088], ["O", 0.6909, 0.3343, 0.8539], ["O", 0.703, 0.0855, 0.9668], ["O", 0.8931, 0.8549, 0.552], ["O", 0.4849, 0.3408, 0.844], ["O", 0.1839, 0.1518, 0.9839], ["O", 0.1418, 0.117, 0.8038], ["O", 0.2694, 0.2927, 0.9156], ["O", 0.9061, 0.325, 0.4505], ["O", 0.9779, 0.2481, 0.5306], ["O", 0.8896, 0.7287, 0.8532], ["Ta", 0.718, 0.5559, 0.7825], ["Ta", 0.9812, 0.2756, 0.8974], ["O", 0.5856, 0.3609, 0.6053], ["O", 0.8448, 0.7597, 0.6916], ["O", 0.3128, 0.7797, 0.6513], ["Ta", 0.4068, 0.1118, 0.7093], ["Ta", 0.0342, 0.2654, 0.4823], ["O", 0.7945, 0.4555, 0.653], ["Ta", 0.5204, 0.8502, 0.7435], ["O", 0.6352, 0.4707, 0.7471], ["Ta", 0.5825, 0.2148, 0.8314], ["O", 0.3387, 0.3413, 0.9894], ["O", 0.1811, 0.5145, 0.7717], ["O", 0.2827, 0.6648, 0.4865], ["O", 0.5507, 0.8019, 0.6332], ["Ta", 0.5731, 0.3316, 0.734], ["O", 0.4415, 0.9639, 0.7172], ["O", 0.1953, 0.5939, 0.6683], ["Ta", 0.0269, 0.0444, 0.8323], ["O", 0.754, 0.1936, 0.6564], ["O", 0.4708, 0.549, 0.4945]]}, "definitions": "The barrier for holes is the channel's valence edge less the insulator's, and that for electrons is the insulator's conduction edge less the channel's. By our own rule, the glass's valence edge passes over one filled level for every 20 anions, which in oxides usually puts it 0.2 to 0.7 eV under the highest, and with nitrogen can put it further. Its conduction edge passes over up to as many empty levels that are spread over fewer than ten atoms.", "run_times": ["r²SCAN and HSE06 on the channel's crystal in our DFT code (8 atoms): 64 s on 16 vCPUs (AMD EPYC).", "melt, quench and vibrations of the glass with PET-MAD, 6 runs (98 atoms): 900 to 1,981 s each on 4 vCPUs (AMD EPYC, Intel Xeon).", "r²SCAN relaxation of the glass in our DFT code, 6 runs (98 atoms): 135 to 507 s each on 16 vCPUs (AMD EPYC, Intel Xeon).", "levels of the glass in our DFT code, once with HSE06 and twice with dielectric-dependent PBE0, 6 runs (98 atoms): 205 to 414 s each on 16 vCPUs (AMD EPYC).", "melt and quench of the insulator on the channel with PET-MAD, 10 runs (247 atoms): 1,082 to 1,344 s each on 16 vCPUs (AMD EPYC).", "r²SCAN relaxation of the stack in our DFT code, 10 runs (247 atoms): 300 to 1,404 s each on 16 vCPUs (AMD EPYC, Intel Xeon)."]}